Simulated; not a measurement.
{"title": "SiF₄ leaving (*O)SiF₃, with a neighbour's F, on amorphous SiO₂ with 4.1 F per nm² (after 1 HF), at site 2", "sort": "elimination of a saturated product", "process": "chemical etching, by neutral molecules or atoms in a vacuum, with no ions, light or solvent", "equation": "(*O)SiF₃ + *Si–F → *O–*Si + SiF₄(g), where the two that stay were already bonded before the step", "notation": "A star marks an atom that is bound to the rest of the solid, a dot a dangling bond, and (g) one molecule or atom in the gas.", "surface": "amorphous SiO₂ with 4.1 F per nm². The surface had already been through (*O)₂SiF₂ + HF(g) → (*O)SiF₃ + *OH. Each earlier step gave the lowest such product that a search found, whatever its barrier. The values are those of this slab's site 2 alone, and a glass's other sites can differ widely, even with the same formula.", "series": [{"series": "A surface atom takes a neighbour's end group (the atom's end groups: F₃; the atom's bonds to the solid: 1; the earlier steps: 1 × HF; the group that moves: F)", "what_changes": "the surface and its site", "here": "amorphous SiO₂ with 4.1 F per nm²; site 2; (*O)SiF₃"}], "method": {"slab": "The slab was cut from a glass that the learned potential PET-MAD-S 1.6 quenched from the melt, and that r²SCAN+rVV10 relaxed to zero stress. Its lower part is held, and the cut bonds there are capped with H or OH. That potential chose which silanols to condense, and annealed the top, and r²SCAN+rVV10 then chose among several forms. F took the place of every silanol's OH, and one Si bears two. For this record DFT relaxed all but the 34 held atoms of the slab's 97 (Si₂₉H₇O₅₄F₇), in a periodic cell of 12.05 by 12.04 Å at 91° (1.45 nm²) that is 25 Å high. The cell's sides and the held atoms' places were set beforehand, with our DFT code, another plane-wave PAW code.", "dft": "Plane-wave PAW DFT in VASP 6.6.1, with a cutoff of 500 eV, the Γ point alone, Gaussian smearing of 0.01 eV and a dipole correction. Each gas is one molecule in a box, at the same cutoff. The PAW datasets are VASP's F_GW_new, H_GW, O_GW_new and Si, whose projectors are applied in real space on slabs. Structures were converged on r²SCAN+rVV10's own forces, to 0.03 eV/Å unless a doubt says otherwise, by our optimiser, in which a learned potential only chooses the next point. Each energy is then a single point from a fresh start, with its total moment held at a whole number. Where a closed shell on a slab had orbitals that polarise easily, or a narrow gap, a start with opposed moments was tried too, and a triplet if that won, if the gap was narrow or, in r²SCAN+rVV10, if one atom had filled and empty levels close together. A molecule with a small gap was tried at other total moments. Other methods began from r²SCAN+rVV10's moments, and on a slab kept an open shell's total. The lowest state is given, and that search can miss a lower one. The values in HSE06-D3(BJ), rev-vdW-DF2 and RPBE are such single points on r²SCAN+rVV10's structures, and not those methods' own minima or saddles. RPBE has no dispersion term, so can put a state that dispersion binds, as it does a large adsorbed molecule, far too high. Short launches in RPBE start each run, seed its spins, and print the charges of r²SCAN+rVV10's orbitals, which they then hold still. Their energies and forces, of which VASP can warn, aren't used. HSE06's exact exchange is on VASP's coarser grid (PRECFOCK = Fast), which by an estimate puts about 1% of such cases off by 0.02 to 0.05 eV, or over 10% of a small value.", "search": "Paths were searched with the potential PET-MAD (PET-MAD-S 1.6, learned from r²SCAN without spin), with D3(BJ) added. From 1 choice of reacting atoms it relaxed 112 poses with the bonds half made, tried to climb from 16 of them to saddles, and drove the bonds from 10 other starts, and found 5 paths, repeats included. 2 of the lowest paths were then tried in DFT. The record gives the lowest, preferring those without side reactions. Each saddle has a negative curvature in DFT, and was followed down on both sides. A lower path, or another reaction altogether, may exist. Beside those counts, a second search from 40 new starts, with another learned potential, offered DFT two further paths. The lowest product was also sought by a second search, from new starts.", "clusters": "A value “on a cluster” is the slab's in HSE06-D3(BJ), plus the named method's less HSE06-D3(BJ)'s on H2F4O3Si2, which is cut from each structure around the reacting atoms, with H on its 2 cut bonds. A gas is its own cluster. Those runs are PySCF's, all-electron and scalar-relativistic (X2C), with density fitting and no counterpoise correction. The functionals are in x2c-TZVPPall with added diffuse functions, and the VV10 and rVV10 terms are evaluated on densities that were converged without them. CCSD(T) is on restricted Hartree–Fock orbitals in x2c-TZVPPall, with a frozen core, and without the empty natural orbitals that MP2 and HSE06 hardly fill. MP2 adds those orbitals and the step to x2c-QZVPPall with diffuse functions, without extrapolating. Whatever the cluster leaves out, such as most of a molecule's binding by dispersion, stays the hybrid's. As a test of the cut, the change from r²SCAN+rVV10 to HSE06-D3(BJ) in the reaction energy differs by 0.01 eV between cluster and slab, or 0% of that value. In six steps of deposition, ωB97M-V's values on a cluster lay a mean 0.07 eV (6%) from its values on the whole slab in our DFT code, mostly binding more, and 0.19 eV (25%) for one adsorption.", "zero_point_terms": "They are harmonic, from the vibrations of 9 atoms at and around the reacting bonds, with all the others held. DFT's are from central differences of 0.03 Å, which soften the turning of an X–H, so that a free H₂'s or HF's reads up to about 200i cm⁻¹. "}, "known_errors": ["Against seven measured activation energies of eliminations from silanes, halodisilanes and germanes in the gas, r²SCAN+rVV10 with zero-point terms was off by 0.18 eV on average (8%), and missed our mark on the changes between like reactions (0.28 eV off, or about 100% of their mean size). On those molecules ωB97M-V (7%) and CCSD(T) (5%) met our marks. Taking SiF₂, SiCl₂, GeCl₂ or GeBr₂ out of a whole dimer on a perfect (100) terrace needed about twice the energy that their measured desorption temperatures imply (2.1 eV or 93% more, for an assumed prefactor of 10¹⁴ per second), which missed our mark, so a real face probably loses them by another route. These checks, and any counts of repeated searches, are from calculations in our DFT code, another code. The quickest 26 of 28 steps that were searched afresh in both codes had the same sort of outcome, though in one a search found only a part of the path. Their r²SCAN+rVV10 barriers and other energies differed by a mean 0.018 eV (under 2%), and by at most 0.05 eV but for two reaction energies (0.13 and 0.28 eV), whose searches probably found different products. The other 2 weren't compared.", "In a random 44 steps with a whole barrier, a harder search from another seed moved that by a mean 0.04 eV (3%), and lowered no highest saddle by over 0.05 eV, but in two it found only a barrier 0.3 or 0.5 eV (5 or 48%) higher. Of eight with a partial or stray path, it lowered one by 1.05 eV (75% of those barriers' mean). Of 11 with no barrier, it gave a saddle in one. ", "Energies are electronic ones, extrapolated to no smearing, with no zero-point, thermal or entropy terms and no spin–orbit coupling. They hold for this slab and coverage, and the slab's size wasn't varied for this case.", "A surface that earlier steps prepared may not be in its lowest form. "], "doubts": ["Some of these results are doubtful; see the notes after them."], "reacting_bonds": {"mechanism_searched": "The reacting Si atom takes F from a nearby atom, and leaves. The two atoms that lose a bond are free to join.", "site_and_mechanism": "from a nearby atom", "bonds_to_form": ["Si72–F95"], "bonds_to_break": ["Si79–F95", "Si72–O70"], "pairs_that_the_search_drew_together": ["Si79–O70"]}, "outcome": "One saddle was found on the path. After that the new bonds are made, but what leaves had to be dragged off, and fell back when it was let go, so the path's end is no minimum. The path's end lies 0.35 eV above the saddle, so the whole step needs more than its barrier. The step's largest rise is from the surface before the step to the products apart.", "values": [{"quantity": "barrier, for a part of the step", "definition": "The energy of the saddle less that of the surface before the step.", "eV": {"r²SCAN+rVV10": 2.87, "CCSD(T) on a cluster": 2.92, "HSE06-D3(BJ)": 2.9, "rev-vdW-DF2": 2.68, "RPBE": 2.66, "ωB97M-V on a cluster": 2.87}, "agreement": "The slab's 3 methods with dispersion span 0.22 eV, or 8% of r²SCAN+rVV10's value.", "zero_point_term_to_add_eV": {"r²SCAN+rVV10": -0.04}}, {"quantity": "largest rise", "definition": "Each method's own largest rise from one state to a later one, between the reactants and the products, among the states that it calculated. In r²SCAN+rVV10 it's from the surface before the step to the products apart.", "eV": {"r²SCAN+rVV10": 3.36, "CCSD(T) on a cluster": 3.34, "HSE06-D3(BJ)": 3.32, "rev-vdW-DF2": 2.99, "RPBE": 2.66, "ωB97M-V on a cluster": 3.34}, "agreement": "The slab's 3 methods with dispersion span 0.37 eV, or 11% of r²SCAN+rVV10's value.", "zero_point_term_to_add_eV": {"r²SCAN+rVV10": -0.07}}, {"quantity": "reaction energy", "definition": "The energy of the products apart less that of the surface before the step. It's negative where the step releases energy. The surface after is the lowest of 2 relaxed forms.", "eV": {"r²SCAN+rVV10": 3.36, "CCSD(T) on a cluster": 3.34, "HSE06-D3(BJ)": 3.32, "rev-vdW-DF2": 2.99, "RPBE": 2.4, "ωB97M-V on a cluster": 3.34}, "agreement": "The slab's 3 methods with dispersion agree on the sign, and span 0.37 eV, or 11% of r²SCAN+rVV10's value. RPBE, without dispersion, has the same sign as r²SCAN+rVV10.", "zero_point_term_to_add_eV": {"r²SCAN+rVV10": -0.07}}], "notes": ["Where two minima follow each other on the path, the saddle between them wasn't located. They can differ in conformation or in bonding.", "A separate search over sites and conformers found no product of this equation alone that lies more than 0.05 eV below this path's.", "No rate is given, since the barrier or the vibrations that were calculated don't support one."], "states": {"about": "All of these are r²SCAN+rVV10's, unless a key names another method. An atom's number is its place in the cell, and a bonded neighbour is any atom within about 1.3 times the sum of the covalent radii, which at a saddle can be a mere contact. Energies count from the surface before the step, with any arriving gas far away. An imaginary wavenumber is from DFT's curvature along a direction that the optimiser's model gave, so its size is roughly a lower limit. A slab's gap and edges are those of the whole thin slab at its k-points, surface states and underside included, so they aren't the material's own. Where a molecule has no bound empty level, its LUMO is a state of its box. The dipole is the whole cell's, and is positive where its positive end is on top. Bader's charges are from VASP's smooth valence density, in basins that critic2 found, and in tests lay up to 0.23 e from those of our DFT code (about 6% of Si's, and 10% of H's). ", "in_order": [{"state": "the surface before the step", "is": "a minimum", "energy_eV": 0.0, "lengths_Å": {"Si72–F95": 4.08, "Si79–F95": 1.57, "Si72–O70": 1.61, "Si79–O70": 1.6}, "bonded_neighbours_Å": {"O70": "Si79 1.60, Si72 1.61", "Si72": "F96 1.56, F93 1.57, F92 1.57, O70 1.61", "Si79": "F95 1.57, O70 1.60, O80 1.63, O68 1.64", "F95": "Si79 1.57"}, "bader_charges_e": {"O70": -1.61, "Si72": 3.29, "Si79": 3.25, "F95": -0.83}, "gap_eV": {"r²SCAN+rVV10": 6.46, "HSE06-D3(BJ)": 7.62}, "band_edges_from_the_vacuum_eV": {"r²SCAN+rVV10": {"highest_filled": -8.87, "lowest_empty": -2.41}, "HSE06-D3(BJ)": {"highest_filled": -9.85, "lowest_empty": -2.23}}, "dipole_e_Å": -0.9, "angles_deg": {"Si72–O70–Si79": 138}}, {"state": "the path's start", "is": "a minimum", "energy_eV": 0.01, "lengths_Å": {"Si72–F95": 3.2, "Si79–F95": 1.58, "Si72–O70": 1.61, "Si79–O70": 1.61}}, {"state": "the saddle", "is": "a saddle", "energy_eV": 2.87, "lengths_Å": {"Si72–F95": 1.61, "Si79–F95": 2.12, "Si72–O70": 3.56, "Si79–O70": 1.52}, "angles_deg": {"Si79–F95–Si72": 134, "O70–Si72–F95": 50}, "bonded_neighbours_Å": {"O70": "Si79 1.52", "Si72": "F93 1.55, F96 1.55, F92 1.55, F95 1.61", "Si79": "O70 1.52, O68 1.62, O80 1.63, F95 2.12", "F95": "Si72 1.61, Si79 2.12"}, "bader_charges_e": {"O70": -1.49, "Si72": 3.3, "Si79": 3.12, "F95": -0.86}, "gap_eV": {"r²SCAN+rVV10": 5.67, "HSE06-D3(BJ)": 6.77}, "dipole_e_Å": -0.46}, {"state": "intermediate 1", "is": "a minimum", "energy_eV": 2.83, "lengths_Å": {"Si72–F95": 1.61, "Si79–F95": 2.12, "Si72–O70": 3.69, "Si79–O70": 1.52}}, {"state": "the path's end", "is": "no minimum, but the point to which the atoms were dragged", "energy_eV": 3.22, "lengths_Å": {"Si72–F95": 1.57, "Si79–F95": 3.77, "Si72–O70": 4.71, "Si79–O70": 1.52}}, {"state": "the surface after the step", "is": "a minimum", "lengths_Å": {"Si79–O70": 1.51}, "bonded_neighbours_Å": {"O70": "Si79 1.51", "Si79": "O70 1.51, O68 1.62, O80 1.62"}, "bader_charges_e": {"O70": -1.46, "Si79": 3.07}, "gap_eV": {"r²SCAN+rVV10": 5.38, "HSE06-D3(BJ)": 6.55}, "band_edges_from_the_vacuum_eV": {"r²SCAN+rVV10": {"highest_filled": -8.3, "lowest_empty": -2.91}, "HSE06-D3(BJ)": {"highest_filled": -9.22, "lowest_empty": -2.67}}, "dipole_e_Å": -0.74}, {"state": "the leaving gas", "is": "a molecule of SiF₄", "lengths_Å": {"Si72–F95": 1.56}, "bonded_neighbours_Å": {"Si72": "F95 1.56, F93 1.56, F92 1.56, F96 1.56", "F95": "Si72 1.56"}, "bader_charges_e": {"Si72": 3.3, "F95": -0.82}, "homo_lumo_gap_eV": {"r²SCAN+rVV10": 10.5, "HSE06-D3(BJ)": 11.51}}]}, "structures": {"about": "Positions in Å of the reacting groups and the atoms that hold them, with the vacuum along +z. The minima and saddles are r²SCAN+rVV10's. The slab is periodic in its plane, so two bonded atoms may be printed a cell apart.", "the path's start": "O68 11.71 6.13 13.40; O70 9.88 6.51 15.33; Si72 8.86 5.35 15.77; Si79 11.45 6.43 15.00; O80 12.19 7.80 15.45; F92 9.15 4.90 17.24; F93 9.18 4.11 14.84; F95 12.06 5.21 15.80; F96 7.38 5.81 15.69", "the saddle": "O68 11.64 6.16 13.21; O70 9.57 6.45 15.00; Si72 11.56 3.90 16.49; Si79 11.01 6.72 14.60; O80 11.98 7.85 15.25; F92 12.74 2.93 16.28; F93 10.24 3.43 15.82; F95 12.01 5.26 15.75; F96 11.35 4.23 17.99", "the surface after the step": "O68 11.64 6.14 13.22; O70 9.54 6.48 14.97; Si79 10.96 6.79 14.53; O80 11.99 7.79 15.27"}, "notes_on_the_results": {"doubts": ["This is one patch of 1.5 nm² of one glass, whose sites differ from each other and from other patches'. It has strained small rings, and hollows about 5 Å deep. Its highest filled level lies at its back.", "At the saddle none of the step's own bonds is clearly forming or breaking: each is either well beyond a bond's length or little changed by the unstable mode, in which F92 moves most. So it's either a very loose saddle or that of another motion on the way, such as a group's turning. Values that rest on it are this path's, and a better path may lie lower."]}, "run_times": ["search for the lowest product with the learned potential PET-MAD and D3(BJ), 2 runs (97 atoms): 205 to 598 s each on 16 vCPUs (AMD EPYC).", "relaxations with the learned potential PET-MAD and D3(BJ) (97 atoms): 411 s on 8 vCPUs (AMD EPYC).", "search for the step's paths with the learned potential PET-MAD and D3(BJ) (97 atoms): 3,172 s on 16 vCPUs (AMD EPYC).", "starts for a second search with the learned potential PET-MAD and D3(BJ) (97 atoms): 605 s on 8 vCPUs (AMD EPYC).", "searches for saddles and their ends with a learned potential, and not DFT (97 atoms): 109 s on one shared H100.", "single points on a second search's paths with the learned potential PET-MAD and D3(BJ) (97 atoms): 78 s on 4 vCPUs (Intel Xeon).", "first guesses at the step's saddles with the learned potential PET-MAD and D3(BJ) (97 atoms): 368 s on 16 vCPUs (AMD EPYC).", "relaxations with a learned potential, and not DFT (92 atoms): 12 s on one shared H100.", "checks of the proposed structures with the learned potential PET-MAD and D3(BJ) (97 atoms): 31 s on 8 vCPUs (AMD EPYC).", "single points of a molecule or a capped cluster in HSE06-D3(BJ), ωB97M-V, r²SCAN+rVV10, in a triple-zeta basis, in PySCF, 4 runs (5 to 11 atoms): 41 to 98 s each on 8 vCPUs (AMD EPYC, Intel Xeon).", "CCSD(T) of a molecule or a capped cluster in a triple-zeta basis, with MP2 in a quadruple-zeta one, in PySCF, 2 runs (11 atoms): 364 to 382 s each on 16 vCPUs (AMD EPYC).", "CCSD(T) of a molecule or a capped cluster in a triple-zeta basis, with MP2 in a quadruple-zeta one, in PySCF, 2 runs (5 to 6 atoms): 33 to 35 s each on 8 vCPUs (AMD EPYC, Intel Xeon)."]}